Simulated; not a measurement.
{"material": "amorphous SiO₂/largely crystalline HfO₂ with an oxide layer of 75% Pb and 25% Ce", "family": "dipole layers between amorphous silica and largely crystalline hafnia", "design": {"dopant": "Pb", "codopant": "Ce", "share": 25}, "added_cations_1e14_per_cm2": {"Ce": 1.81, "Pb": 5.44}, "method": "Learned potentials made this structure. NEP89 quenched the two films, and PET-MAD relaxed them, and then, with every mass set to 25 u, melted the middle of the stack at 5000 K, held it at 3200 K for 4.5 ps, cooled it to 1400 K in 9 ps and then to 100 K, and relaxed it. r²SCAN at 500 eV (PAW, Γ point, dipole correction) then relaxed it for up to 12 steps, towards 0.12 eV/Å. Atoms tagged 0 stayed where the potentials put them, and those tagged 2 moved as one body. The undoped stacks' and crystalline oxides' values were calculated beforehand in the DFT code, with the same PAW files. A threshold shift is the vacuum step of a blank, which is the same stack with a layer of HfO₂, less this stack's.", "check_against_measurements": "This method missed its check: for six elements, differences between mean shifts were 0.32 V off, where 0.25 was allowed and predicting no change gives 0.44. That supports a large change's direction, and not its size. The other quantities are unchecked. No measured shift was compared for Ce. No measured shift was compared for Pb.", "limits": "There is no silicon channel, gate metal or fixed charge, and the layer was put at the interface by hand. The potentials have no explicit long-range electrostatics. PET-MAD's energies favour large dipoles more than r²SCAN's do, so it probably exaggerates differences between layers. The slab's free faces can set its gap. The melt's height is fixed by an assumed volume for each oxide, which the added thickness mostly repeats.", "note": "This is one small glass. Its step scatters from glass to glass by 0.6 to 1.2 V, depending on the layer, so only the mean of many is a prediction. A state's shares are as the DFT code divides it among the atoms, and another division would give other shares.", "zero_of_the_shifts": "The blank only adds HfO₂ to HfO₂, which should shift nothing, yet its vacuum step lies 0.26 ± 0.05 V from that of the stack with no layer, for an unknown cause. So the zero of these shifts is unsure by about that much, and those from the blank were mostly more negative than the measured ones.", "threshold_shift_of_all_cells_V": {"mean": -0.707, "standard_error": 0.065, "cells": 122, "mean_from_the_stack_with_no_layer": -0.448}, "r2SCAN": {"vacuum_step_hafnia_less_silica_eV": -0.974, "slab_gap_eV": 1.632, "highest_filled_state_shares": {"O": 0.75, "Si": 0.0, "Hf": 0.04, "Ce": 0.03, "Pb": 0.18}, "lowest_empty_state_shares": {"O": 0.04, "Si": 0.0, "Hf": 0.0, "Ce": 0.96, "Pb": 0.0}, "threshold_shift_V": -0.441, "largest_force_left_eV_per_angstrom": 0.357, "dopants": {"Ce": {"effective_coordination_number": 3.55, "oxygen_bond_angstrom": 2.105, "share_of_its_oxygens_on_Si": 0.14, "share_of_its_oxygens_on_Hf": 0.57}, "Pb": {"effective_coordination_number": 3.92, "oxygen_bond_angstrom": 2.412, "share_of_its_oxygens_on_Si": 0.29, "share_of_its_oxygens_on_Hf": 0.75}}, "Si_O_Si_bridges": 44, "oxygens_on_one_Si": 8, "O_O_bonds": 0}, "structure_from_the_learned_potentials": {"cell_angstrom": [10.5, 10.5, 30.0], "elements": "O O O O O Si Si O Si Si Si O Si Si O O O Si O Si Si O O Si Si Si O O O O O Si O O O O O O O O Si O O O Si O O O O O O O O Si O O O Si Si O Si Si Si O Si O Si O O O O O Hf O O O Hf O Hf O O O O O O O Hf O O O Hf Hf O O O O Hf O O O O O O Hf Hf O Hf O Hf O O Hf O O Hf Hf O O Hf O Hf O Hf O Hf O Hf O O Hf O Hf O O Hf O O O O O O O Hf Hf O Ce Pb Pb O O Pb Ce Pb O O O O O O Pb Pb O", "tags": "101011000000111100101101001100010011001110100001010111001011010010110110211222221212112212212221212111111112222111222112211211122212121221211211111111111111111111", "positions_angstrom": [[9.885, 7.186, 10.81], [6.463, 9.793, 5.484], [8.856, 5.712, 12.845], [7.145, 3.904, 5.865], [7.301, 1.669, 12.51], [9.235, 0.753, 9.186], [5.062, 9.721, 6.322], [4.737, 3.018, 6.408], [2.286, 0.317, 6.402], [1.471, 7.931, 7.671], [6.609, 5.971, 8.757], [3.157, 4.156, 8.138], [2.219, 5.594, 11.965], [9.76, 5.704, 11.503], [1.203, 8.159, 9.247], [3.257, 4.968, 13.01], [5.326, 6.929, 8.383], [5.747, 4.28, 6.6], [2.134, 7.18, 12.148], [3.699, 2.698, 7.598], [0.082, 8.594, 10.314], [4.906, 2.404, 11.478], [3.79, 0.089, 5.766], [5.731, 1.696, 12.737], [8.681, 3.822, 6.433], [6.807, 9.943, 8.751], [9.59, 9.792, 9.822], [4.9, 8.356, 11.732], [4.597, 8.189, 6.212], [6.177, 4.528, 8.151], [0.676, 4.201, 8.777], [3.9, 1.781, 10.331], [8.748, 3.639, 8.053], [8.982, 10.395, 5.545], [0.669, 5.053, 12.054], [6.6, 6.416, 10.4], [1.889, 9.407, 7.113], [8.011, 6.479, 8.037], [9.752, 2.106, 9.958], [7.603, 0.815, 9.144], [2.186, 4.083, 9.433], [4.516, 2.015, 8.817], [8.263, 9.294, 14.842], [9.978, 0.842, 7.761], [9.97, 1.032, 6.145], [5.452, 10.163, 7.861], [8.366, 7.775, 5.722], [2.5, 2.667, 10.244], [2.732, 6.909, 7.418], [0.781, 9.342, 11.554], [0.962, 0.732, 5.538], [2.79, 9.407, 13.091], [3.691, 0.211, 10.81], [1.434, 8.49, 12.782], [9.45, 2.54, 5.786], [2.49, 1.681, 7.275], [7.526, 8.082, 12.296], [7.912, 9.303, 6.063], [6.414, 7.941, 11.155], [6.621, 9.068, 10.039], [9.066, 6.73, 6.777], [6.262, 2.627, 15.473], [4.341, 6.862, 7.073], [4.889, 5.607, 6.168], [4.088, 9.759, 12.136], [9.337, 5.275, 6.095], [9.733, 3.622, 9.321], [5.076, 0.227, 12.994], [0.046, 7.358, 7.107], [2.614, 5.293, 10.406], [9.153, 4.649, 10.43], [7.828, 9.237, 7.697], [9.597, 9.346, 22.976], [9.321, 2.297, 20.888], [3.994, 4.006, 18.755], [0.21, 0.596, 22.696], [6.928, 7.596, 24.067], [5.777, 2.346, 24.506], [4.338, 2.344, 22.986], [2.969, 9.338, 24.449], [9.366, 9.424, 20.851], [0.525, 5.846, 24.512], [5.062, 5.44, 16.765], [5.778, 5.849, 24.506], [6.614, 6.802, 14.564], [6.684, 4.069, 18.686], [6.929, 4.097, 24.072], [2.968, 5.841, 24.46], [10.483, 9.622, 17.058], [0.21, 4.094, 22.7], [9.594, 2.346, 22.979], [2.944, 7.435, 20.368], [2.932, 0.594, 22.501], [5.457, 4.094, 22.69], [2.968, 2.337, 24.465], [1.084, 2.624, 17.498], [9.596, 5.846, 22.975], [4.203, 2.336, 20.815], [0.525, 2.344, 24.516], [0.195, 8.153, 13.755], [6.787, 5.905, 20.42], [6.835, 0.858, 18.42], [8.948, 6.171, 15.585], [5.516, 2.341, 18.897], [8.532, 7.498, 14.004], [3.725, 9.358, 20.812], [10.456, 9.345, 19.08], [5.459, 7.592, 22.681], [4.34, 5.842, 22.986], [2.935, 7.582, 22.5], [8.216, 2.35, 24.444], [7.977, 7.531, 20.346], [6.821, 2.331, 20.523], [1.41, 8.12, 19.397], [1.677, 7.592, 24.085], [1.675, 4.091, 24.092], [8.185, 4.096, 22.487], [9.898, 1.163, 15.396], [5.372, 5.723, 18.885], [8.185, 0.6, 22.487], [6.926, 0.597, 24.07], [1.355, 0.387, 19.148], [2.964, 0.708, 20.326], [8.216, 9.347, 24.437], [2.893, 4.097, 20.448], [4.19, 5.742, 20.857], [7.868, 0.598, 20.313], [2.932, 4.084, 22.508], [0.526, 9.344, 24.513], [4.342, 9.342, 22.978], [9.304, 0.695, 18.822], [1.677, 0.592, 24.088], [4.088, 0.803, 18.695], [0.213, 7.597, 22.691], [8.024, 4.133, 20.317], [5.777, 9.346, 24.499], [8.217, 5.85, 24.439], [6.807, 6.939, 17.983], [8.187, 7.594, 22.484], [6.832, 9.263, 20.141], [9.299, 5.862, 20.813], [5.455, 0.596, 22.684], [0.1, 2.273, 19.224], [6.923, 5.897, 16.259], [5.239, 2.634, 16.719], [1.492, 0.755, 16.448], [5.45, 9.288, 18.235], [8.978, 0.37, 13.183], [1.644, 2.525, 20.461], [7.255, 3.953, 15.465], [0.111, 5.948, 18.488], [8.502, 0.098, 16.557], [9.469, 4.223, 14.641], [9.179, 7.79, 18.779], [4.177, 7.388, 18.833], [7.112, 1.283, 15.426], [1.734, 5.636, 20.072], [9.468, 3.932, 18.895], [5.418, 2.746, 14.018], [3.331, 3.905, 16.424], [5.444, 5.07, 12.907], [2.801, 1.586, 15.401]]}, "structure_after_r2SCAN": {"cell_angstrom": [10.5, 10.5, 30.0], "elements": "O O O O O Si Si O Si Si Si O Si Si O O O Si O Si Si O O Si Si Si O O O O O Si O O O O O O O O Si O O O Si O O O O O O O O Si O O O Si Si O Si Si Si O Si O Si O O O O O Hf O O O Hf O Hf O O O O O O O Hf O O O Hf Hf O O O O Hf O O O O O O Hf Hf O Hf O Hf O O Hf O O Hf Hf O O Hf O Hf O Hf O Hf O Hf O O Hf O Hf O O Hf O O O O O O O Hf Hf O Ce Pb Pb O O Pb Ce Pb O O O O O O Pb Pb O", "tags": "101011000000111100101101001100010011001110100001010111001011010010110110211222221212112212212221212111111112222111222112211211122212121221211211111111111111111111", "positions_angstrom": [[9.906, 7.174, 10.782], [6.463, 9.793, 5.484], [8.868, 5.764, 12.822], [7.145, 3.904, 5.865], [7.234, 1.684, 12.421], [9.245, 0.751, 9.186], [5.062, 9.721, 6.322], [4.737, 3.018, 6.408], [2.286, 0.317, 6.402], [1.471, 7.931, 7.671], [6.609, 5.971, 8.757], [3.157, 4.156, 8.138], [2.242, 5.587, 12.003], [9.786, 5.708, 11.516], [1.223, 8.173, 9.243], [3.278, 5.048, 13.108], [5.326, 6.929, 8.383], [5.747, 4.28, 6.6], [2.145, 7.183, 12.1], [3.699, 2.698, 7.598], [0.098, 8.583, 10.316], [4.854, 2.394, 11.379], [3.79, 0.089, 5.766], [5.669, 1.739, 12.642], [8.681, 3.822, 6.433], [6.807, 9.943, 8.751], [9.613, 9.793, 9.817], [4.879, 8.372, 11.716], [4.597, 8.189, 6.212], [6.177, 4.528, 8.151], [0.676, 4.201, 8.777], [3.841, 1.743, 10.29], [8.748, 3.639, 8.053], [8.982, 10.395, 5.545], [0.692, 5.052, 12.068], [6.601, 6.434, 10.381], [1.889, 9.407, 7.113], [8.011, 6.479, 8.037], [9.755, 2.107, 9.955], [7.614, 0.809, 9.145], [2.185, 4.066, 9.436], [4.516, 2.015, 8.817], [8.145, 9.305, 14.635], [9.978, 0.842, 7.761], [9.97, 1.032, 6.145], [5.452, 10.163, 7.861], [8.366, 7.775, 5.722], [2.438, 2.612, 10.189], [2.732, 6.909, 7.418], [0.769, 9.317, 11.576], [0.962, 0.732, 5.538], [2.778, 9.403, 13.097], [3.631, 0.178, 10.771], [1.434, 8.455, 12.796], [9.45, 2.54, 5.786], [2.49, 1.681, 7.275], [7.488, 8.082, 12.285], [7.912, 9.303, 6.063], [6.393, 7.954, 11.144], [6.611, 9.09, 10.043], [9.066, 6.73, 6.777], [5.972, 2.726, 15.33], [4.341, 6.862, 7.073], [4.889, 5.607, 6.168], [4.051, 9.764, 12.113], [9.337, 5.275, 6.095], [9.733, 3.628, 9.325], [5.006, 0.279, 12.956], [0.046, 7.358, 7.107], [2.662, 5.221, 10.457], [9.17, 4.647, 10.442], [7.828, 9.237, 7.697], [9.124, 9.906, 22.519], [8.88, 2.845, 20.379], [3.596, 4.584, 18.36], [-0.263, 1.157, 22.239], [6.456, 8.156, 23.61], [5.304, 2.906, 24.049], [3.865, 2.904, 22.529], [2.496, 9.898, 23.992], [8.962, 10.012, 20.409], [0.052, 6.407, 24.055], [4.795, 5.957, 16.402], [5.305, 6.41, 24.049], [6.604, 6.54, 14.41], [6.328, 4.618, 18.155], [6.456, 4.657, 23.615], [2.495, 6.401, 24.003], [10.223, 10.103, 16.656], [-0.262, 4.655, 22.242], [9.121, 2.907, 22.522], [2.548, 8.024, 19.921], [2.459, 1.155, 22.044], [4.984, 4.654, 22.233], [2.496, 2.897, 24.008], [0.223, 3.071, 16.766], [9.123, 6.407, 22.518], [3.719, 2.888, 20.367], [0.052, 2.904, 24.059], [0.229, 8.09, 13.794], [6.302, 6.353, 20.098], [6.354, 1.414, 18.105], [8.785, 6.255, 15.722], [5.05, 2.91, 18.542], [8.472, 7.384, 14.003], [3.289, 9.946, 20.371], [10.094, 9.92, 18.723], [4.986, 8.153, 22.224], [3.867, 6.403, 22.528], [2.462, 8.142, 22.043], [7.743, 2.91, 23.987], [7.522, 7.977, 19.79], [6.373, 2.934, 20.122], [1.114, 8.768, 18.864], [1.204, 8.152, 23.628], [1.203, 4.652, 23.635], [7.712, 4.656, 22.03], [9.46, 1.411, 14.84], [4.912, 6.275, 18.542], [7.712, 1.161, 22.03], [6.453, 1.157, 23.612], [0.921, 1.021, 18.638], [2.503, 1.282, 19.874], [7.743, 9.907, 23.98], [2.406, 4.708, 20.0], [3.739, 6.316, 20.421], [7.424, 1.142, 19.871], [2.46, 4.644, 22.051], [0.053, 9.904, 24.056], [3.869, 9.903, 22.521], [8.846, 1.18, 18.334], [1.205, 1.152, 23.63], [3.668, 1.316, 18.281], [-0.26, 8.157, 22.234], [7.611, 4.688, 19.882], [5.304, 9.906, 24.042], [7.744, 6.41, 23.982], [6.622, 7.26, 17.781], [7.714, 8.154, 22.027], [6.448, 9.765, 19.649], [8.836, 6.426, 20.356], [4.982, 1.156, 22.227], [-0.414, 2.831, 18.684], [6.813, 5.806, 16.31], [4.798, 3.066, 16.382], [1.139, 1.174, 15.977], [5.035, 9.937, 17.769], [8.853, 0.276, 12.831], [1.174, 3.156, 19.844], [7.167, 3.842, 15.495], [-0.246, 6.581, 17.849], [8.156, 0.229, 16.18], [9.486, 3.953, 14.883], [8.85, 8.385, 18.287], [3.855, 7.978, 18.422], [6.485, 1.214, 15.338], [1.318, 6.274, 19.611], [9.049, 4.566, 18.406], [5.347, 2.909, 13.801], [3.099, 4.557, 15.791], [5.579, 5.229, 12.781], [2.318, 2.213, 14.968]]}, "run_times": ["melt and quench of 2 cells with the learned potential PET-MAD, 64 runs (162 atoms): 2,190 to 7,304 s each on 4 vCPUs (AMD EPYC, Intel Xeon).", "r²SCAN relaxation, 128 runs (162 atoms): 320 to 14,587 s each on 16 vCPUs (AMD EPYC, Intel Xeon).", "HSE06 single point, 3 runs (162 atoms): 591 to 923 s each on 16 vCPUs (AMD EPYC)."]}